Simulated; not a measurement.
{"formula": "HfCo2", "space_group": "Fd-3m", "property": "magnetocrystalline anisotropy and orbital moments", "method": {"name": "r²SCAN with spin–orbit coupling, by second variation with a local stand-in for r²SCAN's exchange–correlation kernel in the spins' response", "program": "dft", "known_error": "We haven't tested its orbital moments against measurements."}, "notes": ["Orbital moments are means over a site's atoms, within atomic spheres, in second variation, and positive where parallel to the atom's spin.", "The finest k-mesh has 512 points, with 57 empty bands and a smearing of 0.1 eV.", "The remaining notes are on the crystal's structure and ground state.", "r²SCAN puts the magnetic metals Cr, Fe and Co too low in energy beside many of their compounds, so one that has been made can seem unstable, most of all where that element is among its competing phases.", "r²SCAN can give a metal moments that are too large, or that the real one lacks, and can choose the wrong order."], "caution": "The crystal's structure or ground state is in some doubt; see the notes after the results.", "values": {"anisotropy_constant_MJ_per_m3": null, "spin_magnetisation_T": 0.58, "orbital_moments_μB": {"spins along a": {"Hf": -0.024, "Co": 0.085}}}, "structure": {"origin_choice": 2, "cell": {"a": 6.89}, "sites": [["Hf", "8a", 0.125, 0.125, 0.125], ["Co", "16d", 0.5, 0.5, 0.5]], "relaxed_in": "r²SCAN", "starting_structure": "a measured one from the Crystallography Open Database"}, "ground_state": {"method": "r²SCAN", "program": "dft", "energy_above_hull_meV_per_atom": 22, "magnetic_order": "ferromagnetic"}, "notes_on_the_results": {"notes": ["Spin–orbit coupling is added to the collinear state by second variation. In r²SCAN the spin moments within atomic spheres are Hf −0.27, Co 1.35 μB.", "The crystal and its order are cubic, so to second order in the coupling no direction is favoured. The fourth-order constant that is left isn't calculated. In a metal it is usually some hundredths of a MJ/m³, but can be much more where an atom has a large orbital moment.", "The remaining notes are on the crystal's structure and ground state.", "Learned potentials relaxed some other structures of this formula and put them higher, and DFT didn't calculate them, so one may still be lower."]}, "run_times": {"this_property": ["r²SCAN single point with force-theorem magnetic anisotropy (6 atoms, 8×8×8 k-mesh, spin-polarised): 26 s on 4 vCPUs (AMD EPYC)."]}}